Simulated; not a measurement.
{"formula": "Na2HfTeO6", "space_group": "R-3", "property": "spin–orbit splittings at the band edges", "method": {"name": "r²SCAN with spin–orbit coupling", "program": "dft", "known_error": "In our tests on 11 semiconductors with no atom heavier than tellurium, r²SCAN's split-off energies were typically 5% under the measured ones (in Carrier and Wei, arXiv:cond-mat/0403409), while its gaps are usually too narrow, and its spin splittings have had only one test against measurement (Sakano et al., arXiv:1205.3005)."}, "notes": ["The bands, and so the gap, were made self-consistent with spin–orbit coupling, with no atom moved.", "The crystal has an inversion, which with time reversal keeps every level twofold, so no band's spins are split.", "Coordinates of k are in the reciprocal axes of the conventional cell.", "The remaining notes are on the crystal's structure and ground state.", "The gap in r²SCAN is typically 20 to 30% too narrow, by our tests."], "values": {"r²SCAN_gap_without_the_coupling_eV": 3.72, "r²SCAN_gap_with_the_coupling_eV": 3.73, "valence_top_at": "Γ", "conduction_bottom_at": "zone-boundary point k = (0, 0.5, 1)", "valence_spin_splitting_meV": 0, "valence_spin_splitting_coefficient_α_eV_Å": 0, "conduction_spin_splitting_meV": 0, "conduction_spin_splitting_coefficient_α_eV_Å": 0}, "structure": {"cell": {"a": 5.504, "c": 13.571}, "sites": [["Na", "6c", 0, 0, 0.252], ["Hf", "3a", 0, 0, 0], ["Te", "3b", 0, 0, 0.5], ["O", "18f", 0.0146, 0.436, 0.2475]], "relaxed_in": "r²SCAN", "starting_structure": "a calculated one, made by putting other elements into a structure from the Materials Project or the Crystallography Open Database and relaxing it with the learned potential PET-OMat"}, "ground_state": {"method": "r²SCAN", "program": "dft", "energy_above_hull_meV_per_atom": 0, "magnetic_order": "none"}, "notes_on_the_results": {"notes": ["Without the coupling, neither edge is a threefold level that lies clear of the other bands, so no split-off energy is given."]}, "run_times": {"this_property": ["r²SCAN+SOC single point with band energies (10 atoms, 4×4×4 k-mesh, with a search for the band edges over many further k-points): 5 s on 16 vCPUs (AMD EPYC)."]}}